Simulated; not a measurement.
{"formula": "Rb3Pu2HfTe6", "space_group": "C2/m", "property": "Bader charges", "method": {"name": "r²SCAN+rVV10, with Bader's analysis of the density", "program": "our DFT code", "known_error": "In our tests on over 100 crystals, our DFT code's and VASP's mean charges of an element differed by 0.01 e in the median, and by about 0.3 e at most, in perchlorates, where our DFT code's match a calculation with all the electrons."}, "notes": ["A Bader charge is not an oxidation state: in a salt it's usually smaller, and in an alloy it also counts how the atoms share the space.", "Our own script averages the atoms' charges, and gives any maximum of the density on a bond between two like atoms of a non-metal or metalloid to those atoms.", "Electrons between the atoms, as in an electride, count as an atom's unless the density has a maximum there.", "The values leave out spin–orbit coupling.", "The remaining notes are on the crystal's structure and ground state.", "A partly filled 5f shell has several states in r²SCAN, and a calculation can end in one that is up to 0.1 eV per atom above the lowest, with another gap and another ranking of the magnetic orders. In our tests, r²SCAN's volumes for metals with moments on plutonium ran from 6% too small to 10% too large.", "The ground state's moments on plutonium are the spins alone, without the orbital moments that spin–orbit coupling brings. The real moments on plutonium, and their order, may be quite different, and in many such metals they vanish.", "DFT can miss strong correlation in the 5f bands of plutonium, so the real states at the Fermi level may be quite different.", "r²SCAN+rVV10 can give a metal moments that are too large, or that the real one lacks, and can choose the wrong order."], "caution": "The crystal's structure or ground state is in some doubt; see the notes after the results.", "structure": {"cell": {"a": 7.764, "b": 13.563, "c": 8.785, "beta": 107.39}, "sites": [["Rb", "2a", 0, 0, 0], ["Rb", "4g", 0, 0.3251, 0], ["Pu", "4h", 0, 0.1652, 0.5], ["Hf", "2d", 0, 0.5, 0.5], ["Te", "4i", 0.2581, 0, 0.7031], ["Te", "8j", 0.221, 0.3451, 0.6992]], "relaxed_in": "r²SCAN+rVV10", "starting_structure": "a calculated one from the Alexandria database"}, "values": {"mean_charges_e": {"Rb": 0.77, "Pu": 1.51, "Hf": 1.88, "Te": -1.2}, "mean_basin_volumes_Å3": {"Rb": 29.8, "Pu": 24.3, "Hf": 15.8, "Te": 48.0}}, "ground_state": {"method": "r²SCAN+rVV10", "program": "our DFT code", "energy_above_hull_meV_per_atom": 6, "magnetic_order": "ferromagnetic", "kind_of_order_is_decided_in_this_method": false}, "notes_on_the_results": {"notes": ["The remaining notes are on the crystal's structure and ground state.", "The magnetic order is undecided, since the lowest states are too close to rank with confidence."]}, "run_times": {"this_property": ["Our DFT code, r²SCAN+rVV10 single point with Bader charges (12 atoms, 240 k-points, spin-polarised): 5.1 min on 16 vCPUs (Intel Xeon)."]}}